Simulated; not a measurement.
{"series": "Ions by the loss of Me from MMe3(NCO), in the gas", "what_changes": "the central atom, M", "about": "These values are gathered from the members' own records, and the series may have further members that aren't given here. A pair of members is compared in the methods that have both. The methods disagree on it if two put it in opposite orders, each by more than any stated margin, and it's otherwise too close to tell if one is within that margin. Signs are counted likewise. A percentage is null where the mean size is within the margin. Agreement between methods doesn't show that they're right.", "quantities": [{"quantity": "the threshold at 0 K of dissociative attachment, with the electron on what is lost, in eV", "methods_and_checks": ["A threshold is the least energy that an electron has to bring for the parts at rest, with no barrier or resonance calculated, and a negative one means that the step gives out energy. Single points in PySCF, in a triple-zeta basis with diffuse functions (quadruple zeta for CCSD(T)), on ωB97X-D3(BJ) structures, with a shared spin–orbit shift and, unless the value is vertical, zero-point energy. A member may never have been made. Each ion has the lowest form that any start reached. Other isomers weren't searched for, and may lie lower. Thresholds of attachment aren't checked against measurements."], "members": [{"member": "e⁻ + SiMe3(NCO) → SiMe2(NCO) + CH3⁻", "ωB97M-V": 4.0, "PBE0-D3(BJ)": 3.89, "r²SCAN-D4": 3.78, "B2GP-PLYP-D3(BJ)": 3.94, "CCSD(T)": 3.93}, {"member": "e⁻ + GeMe3(NCO) → GeMe2(NCO) + CH3⁻", "ωB97M-V": 3.37, "PBE0-D3(BJ)": 3.4, "r²SCAN-D4": 3.26, "B2GP-PLYP-D3(BJ)": 3.43, "CCSD(T)": 3.43}, {"member": "e⁻ + SnMe3(NCO) → SnMe2(NCO) + CH3⁻", "ωB97M-V": 2.91, "PBE0-D3(BJ)": 2.93, "r²SCAN-D4": 2.78, "B2GP-PLYP-D3(BJ)": 2.94, "CCSD(T)": 2.95}], "agreement": {"margin": 0.05, "all methods": {"on_each_member's_sign": {"agree": 3, "disagree": 0}, "on_each_pair's_order": {"agree": 3, "disagree": 0}}, "PBE0-D3(BJ) against ωB97M-V": {"on_each_member's_sign": {"agree": 3, "disagree": 0}, "on_each_pair's_order": {"agree": 3, "disagree": 0}, "mean_difference": -0.02, "mean_absolute_difference_as_percent_of_the_mean_size": 1.6, "mean_absolute_difference_in_changes_between_members_as_percent_of_their_mean_size": 12.8}, "r²SCAN-D4 against ωB97M-V": {"on_each_member's_sign": {"agree": 3, "disagree": 0}, "on_each_pair's_order": {"agree": 3, "disagree": 0}, "mean_difference": -0.153, "mean_absolute_difference_as_percent_of_the_mean_size": 4.5, "mean_absolute_difference_in_changes_between_members_as_percent_of_their_mean_size": 10.1}, "B2GP-PLYP-D3(BJ) against ωB97M-V": {"on_each_member's_sign": {"agree": 3, "disagree": 0}, "on_each_pair's_order": {"agree": 3, "disagree": 0}, "mean_difference": 0.01, "mean_absolute_difference_as_percent_of_the_mean_size": 1.5, "mean_absolute_difference_in_changes_between_members_as_percent_of_their_mean_size": 11.0}, "CCSD(T) against ωB97M-V": {"on_each_member's_sign": {"agree": 3, "disagree": 0}, "on_each_pair's_order": {"agree": 3, "disagree": 0}, "mean_difference": 0.01, "mean_absolute_difference_as_percent_of_the_mean_size": 1.7, "mean_absolute_difference_in_changes_between_members_as_percent_of_their_mean_size": 11.9}}}, {"quantity": "the threshold at 0 K of dissociative ionisation, in eV", "methods_and_checks": ["A threshold is the least energy that an electron has to bring for the parts at rest, with no barrier or resonance calculated, and a negative one means that the step gives out energy. Single points in PySCF, in a triple-zeta basis with diffuse functions (quadruple zeta for CCSD(T)), on ωB97X-D3(BJ) structures, with a shared spin–orbit shift and, unless the value is vertical, zero-point energy. A member may never have been made. Each ion has the lowest form that any start reached. Other isomers weren't searched for, and may lie lower. The check that follows covers only the members that are marked as within it. On 16 measured thresholds of dissociative ionisation (of halomethanes, three hydrides and three carbonyls), ωB97M-V is off by a mean of 0.25 eV (2.1%), which passes the limit of 3% that was set beforehand, as do its trends."], "members": [{"member": "e⁻ + SiMe3(NCO) → SiMe2(NCO)⁺ + CH3 + 2 e⁻", "ωB97M-V": 10.42, "PBE0-D3(BJ)": 10.39, "r²SCAN-D4": 10.26, "B2GP-PLYP-D3(BJ)": 10.37, "CCSD(T)": 10.54}, {"member": "e⁻ + GeMe3(NCO) → GeMe2(NCO)⁺ + CH3 + 2 e⁻", "ωB97M-V": 10.21, "PBE0-D3(BJ)": 10.14, "r²SCAN-D4": 10.03, "B2GP-PLYP-D3(BJ)": 10.18, "CCSD(T)": 10.32}, {"member": "e⁻ + SnMe3(NCO) → SnMe2(NCO)⁺ + CH3 + 2 e⁻", "ωB97M-V": 9.92, "PBE0-D3(BJ)": 9.8, "r²SCAN-D4": 9.68, "B2GP-PLYP-D3(BJ)": 9.84, "CCSD(T)": 9.99}], "agreement": {"margin": 0.05, "all methods": {"on_each_member's_sign": {"agree": 3, "disagree": 0}, "on_each_pair's_order": {"agree": 3, "disagree": 0}}, "PBE0-D3(BJ) against ωB97M-V": {"on_each_member's_sign": {"agree": 3, "disagree": 0}, "on_each_pair's_order": {"agree": 3, "disagree": 0}, "mean_difference": -0.0733, "mean_absolute_difference_as_percent_of_the_mean_size": 0.7, "mean_absolute_difference_in_changes_between_members_as_percent_of_their_mean_size": 18.0}, "r²SCAN-D4 against ωB97M-V": {"on_each_member's_sign": {"agree": 3, "disagree": 0}, "on_each_pair's_order": {"agree": 3, "disagree": 0}, "mean_difference": -0.193, "mean_absolute_difference_as_percent_of_the_mean_size": 1.9, "mean_absolute_difference_in_changes_between_members_as_percent_of_their_mean_size": 16.0}, "B2GP-PLYP-D3(BJ) against ωB97M-V": {"on_each_member's_sign": {"agree": 3, "disagree": 0}, "on_each_pair's_order": {"agree": 3, "disagree": 0}, "mean_difference": -0.0533, "mean_absolute_difference_as_percent_of_the_mean_size": 0.5, "mean_absolute_difference_in_changes_between_members_as_percent_of_their_mean_size": 10.0}, "CCSD(T) against ωB97M-V": {"on_each_member's_sign": {"agree": 3, "disagree": 0}, "on_each_pair's_order": {"agree": 3, "disagree": 0}, "mean_difference": 0.1, "mean_absolute_difference_as_percent_of_the_mean_size": 1.0, "mean_absolute_difference_in_changes_between_members_as_percent_of_their_mean_size": 10.0}}}, {"quantity": "the threshold at 0 K of dissociative attachment, with the electron on what remains, in eV", "methods_and_checks": ["A threshold is the least energy that an electron has to bring for the parts at rest, with no barrier or resonance calculated, and a negative one means that the step gives out energy. Single points in PySCF, in a triple-zeta basis with diffuse functions (quadruple zeta for CCSD(T)), on ωB97X-D3(BJ) structures, with a shared spin–orbit shift and, unless the value is vertical, zero-point energy. A member may never have been made. Each ion has the lowest form that any start reached. Other isomers weren't searched for, and may lie lower. Thresholds of attachment aren't checked against measurements."], "members": [{"member": "e⁻ + SiMe3(NCO) → SiMe2(NCO)⁻ + CH3", "ωB97M-V": 2.46, "PBE0-D3(BJ)": 2.45, "r²SCAN-D4": 2.34, "B2GP-PLYP-D3(BJ)": 2.44, "CCSD(T)": 2.39}, {"member": "e⁻ + GeMe3(NCO) → GeMe2(NCO)⁻ + CH3", "ωB97M-V": 1.31, "PBE0-D3(BJ)": 1.36, "r²SCAN-D4": 1.17, "B2GP-PLYP-D3(BJ)": 1.33, "CCSD(T)": 1.33}, {"member": "e⁻ + SnMe3(NCO) → SnMe2(NCO)⁻ + CH3", "ωB97M-V": 0.53, "PBE0-D3(BJ)": 0.53, "r²SCAN-D4": 0.32, "B2GP-PLYP-D3(BJ)": 0.44, "CCSD(T)": 0.48}], "agreement": {"margin": 0.05, "all methods": {"on_each_member's_sign": {"agree": 3, "disagree": 0}, "on_each_pair's_order": {"agree": 3, "disagree": 0}}, "PBE0-D3(BJ) against ωB97M-V": {"on_each_member's_sign": {"agree": 3, "disagree": 0}, "on_each_pair's_order": {"agree": 3, "disagree": 0}, "mean_difference": 0.0133, "mean_absolute_difference_as_percent_of_the_mean_size": 1.4, "mean_absolute_difference_in_changes_between_members_as_percent_of_their_mean_size": 3.1}, "r²SCAN-D4 against ωB97M-V": {"on_each_member's_sign": {"agree": 3, "disagree": 0}, "on_each_pair's_order": {"agree": 3, "disagree": 0}, "mean_difference": -0.157, "mean_absolute_difference_as_percent_of_the_mean_size": 10.9, "mean_absolute_difference_in_changes_between_members_as_percent_of_their_mean_size": 4.7}, "B2GP-PLYP-D3(BJ) against ωB97M-V": {"on_each_member's_sign": {"agree": 3, "disagree": 0}, "on_each_pair's_order": {"agree": 3, "disagree": 0}, "mean_difference": -0.03, "mean_absolute_difference_as_percent_of_the_mean_size": 3.0, "mean_absolute_difference_in_changes_between_members_as_percent_of_their_mean_size": 5.7}, "CCSD(T) against ωB97M-V": {"on_each_member's_sign": {"agree": 3, "disagree": 0}, "on_each_pair's_order": {"agree": 3, "disagree": 0}, "mean_difference": -0.0333, "mean_absolute_difference_as_percent_of_the_mean_size": 3.3, "mean_absolute_difference_in_changes_between_members_as_percent_of_their_mean_size": 4.7}}}]}